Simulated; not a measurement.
{"molecule": "Sn(NMe2)2", "what": "The cross section and rate for the ionisation of bis(dimethylamido)tin by electrons, with its polarisability, in the gas", "formula": "C4H12N2Sn", "ligands": {"NMe2": "dimethylamido"}, "about": "Each species is calculated as one molecule in vacuum, in its lowest form found. Molecules are chosen to fill series, and some have never been made.", "series": ["The ions of M(NMe2)2, in the gas", "The ions of Sn(NMe2)X, in the gas", "The ions of SnX2, in the gas", "The ions of SnHₙ(NMe2)2, in the gas", "The ions of SnH₂₋ₙ(NMe2)ₙ, in the gas", "The ions of SnMe₂₋ₙ(NMe2)ₙ, in the gas", "The ions of SnClₙ(NMe2)2, in the gas", "The ions of SnCl₂₋ₙ(NMe2)ₙ, in the gas", "The ions of Sn(NMe2)ₙ, in the gas"], "method": {"structure": "The lowest form found of the neutral, a singlet, from starts that the learned potential OrbMol-v2 proposed. It was relaxed in ωB97X-D3(BJ), in PySCF.", "cross_section": "The binary-encounter-Bethe (BEB) model of Kim and Rudd (Phys. Rev. A 50, 3954), a formula with no fitted constant, on the binding and kinetic energies of Hartree–Fock orbitals from PySCF 2.15.1. Those are in def2-TZVP. The level with the largest share (82%) of the orbital that ωB97X-D3(BJ)'s ion lacks is moved to ωB97M-V's vertical ionisation energy, as is any that lies above that, and the others keep Hartree–Fock's energies, which are often too deep. The rates depend strongly on those levels, so they're rougher than the peak. It's the total over all the ions that a collision gives, but leaves out excitation followed by autoionisation. Orbitals of like energies are listed together. Atoms beyond Ne have that basis uncontracted, and SBKJC core potentials, after Huo and Kim (Chem. Phys. Lett. 319, 576). Ionisation from those cores is left out.", "on_G₀W₀'s_levels": "The same sum, on ωB97X-D3(BJ)'s orbitals in that basis, with their binding energies from PySCF's G₀W₀ (density-fitted, by analytic continuation), and with no level moved. Each estimates a band of the photoelectron spectrum, without spin–orbit coupling, though beyond about 20 eV a real band often breaks up into satellites. Levels that DFT puts deeper than 40 eV only keep DFT's energies, and are marked so. A level's make-up is Löwdin's, in the free atoms' orbitals.", "dipole_and_polarisability": "ωB97M-V without its VV10 term, in PySCF, with all electrons in x2c-TZVPPall and diffuse functions. The polarisability is the electronic part alone, from the dipole in small static fields."}, "checks_against_measurements": ["On 13 measured peak cross sections of main-group molecules (etchants, CO2 and halides of Si, Ga, Ge and Sn), BEB on Hartree–Fock's levels is off by a mean of 1.54 Å² (20.6%), and it misses the limits that were set beforehand (20% in values, 50% in their differences, and 85% of those with the right sign). Its mean signed error is -9.8%, and its largest is 3.71 Å². Its differences between related molecules are 38% off, and 10 of the 11 that are clearly not zero have the right sign. On those 13, BEB on G₀W₀'s levels is off by 22.7%, and misses the limits too. On 7 more (alcohols, oxides of nitrogen and C2H2), which are too few to judge, the two are off by 12.5% and 20.6%, or 16.1% and 19.5% with a rough value for SiMe4.", "The rates, and the cross sections away from the peak, aren't checked.", "On 240 measured photoelectron bands up to 20 eV, of 50 small closed-shell molecules with no metal (matched in order), G₀W₀ is off by a mean of 0.24 eV (1.6%) and at most 1.0 eV, which passes the limit of 3% that was set beforehand. On 58 measured first bands of closed shells, many with heavy atoms, G₀W₀ is off by a mean of 0.15 eV (1.3%) and at most 0.5 eV, which passes the limit of 3% that was set beforehand. Radicals' aren't checked.", "On 16 measured polarisabilities (of hydrides, halides, three metallocenes and OsO4), ωB97M-V is off by a mean of 0.31 Å³ (3.6%), which passes the limit of 6% that was set beforehand, as do its trends. It had no case like this one, so this counts as unchecked."], "doubts": ["Some of these results are doubtful; see the notes after them."], "vertical_ionisation_energy_eV": {"ωB97M-V": 7.54, "PBE0-D3(BJ)": 7.2, "r²SCAN-D4": 7.04, "B2GP-PLYP-D3(BJ)": 7.45, "CCSD(T)": 7.5}, "Hartree–Fock_orbitals_[binding_eV,kinetic_eV,electrons]": [[8.5, 33.5, 2, "moved to the ionisation energy"], [9.3, 27.1, 2], [9.4, 36.0, 2], [12.0, 38.5, 2], [13.5, 33.3, 2], [13.8, 33.8, 2], [14.3, 27.2, 6], [15.9, 33.9, 4], [16.6, 26.7, 6], [18.1, 26.0, 2], [22.1, 39.0, 2], [22.7, 36.0, 2], [25.6, 36.8, 4], [31.8, 46.2, 4], [305.9, 436.0, 8], [422.5, 601.9, 4]], "BEB_cross_section_Å²": {"8 eV": 0.114, "10 eV": 0.834, "12 eV": 1.94, "15 eV": 3.84, "20 eV": 8.05, "30 eV": 14.2, "50 eV": 19.1, "70 eV": 20.0, "100 eV": 19.2, "200 eV": 15.0, "500 eV": 8.69, "1000 eV": 5.24}, "its_peak": {"eV": 70, "Å²": 20.0}, "BEB_rate_coefficient_for_Maxwellian_electrons_m³_per_s": {"kT = 2 eV": {"value": 1e-15, "with_the_methods'_highest_and_lowest_ionisation_energies": [1e-15, 1.3e-15]}, "kT = 3 eV": {"value": 6.2e-15, "with_the_methods'_highest_and_lowest_ionisation_energies": [6.2e-15, 7e-15]}, "kT = 5 eV": {"value": 3.2e-14, "with_the_methods'_highest_and_lowest_ionisation_energies": [3.2e-14, 3.5e-14]}, "kT = 10 eV": {"value": 1.5e-13, "with_the_methods'_highest_and_lowest_ionisation_energies": [1.5e-13, 1.5e-13]}}, "on_G₀W₀'s_levels": {"G₀W₀_levels_[binding_eV,kinetic_eV,electrons,make-up]": [[7.7, 40.9, 2, "71% N 2p"], [8.5, 35.3, 2, "61% N 2p"], [8.9, 24.5, 2, "33% Sn 5p, 29% Sn 5s"], [11.1, 39.7, 2, "46% N 2p, 20% C 2p"], [12.8, 33.9, 4, "52% C 2p, 34% H 1s"], [13.5, 27.4, 6, "52% C 2p, 34% H 1s"], [14.6, 35.6, 2, "49% C 2p, 29% N 2p"], [14.9, 33.7, 2, "49% C 2p, 27% N 2p"], [15.3, 27.2, 6, "50% C 2p, 24% H 1s"], [16.5, 26.1, 2, "33% C 2p, 31% N 2p"], [19.7, 40.2, 2, "32% H 1s, 23% C 2p"], [20.1, 36.3, 2, "28% H 1s, 22% C 2s"], [22.6, 37.9, 4, "48% C 2s, 32% H 1s"], [27.0, 46.9, 4, "44% N 2s, 26% C 2s"], [279.9, 435.5, 8, "99% C 1s", "DFT's"], [391.5, 601.4, 4, "100% N 1s", "DFT's"]], "BEB_cross_section_Å²": {"8 eV": 0.0567, "10 eV": 0.975, "12 eV": 2.22, "15 eV": 4.56, "20 eV": 9.54, "30 eV": 16.4, "50 eV": 21.5, "70 eV": 22.2, "100 eV": 21.3, "200 eV": 16.5, "500 eV": 9.49, "1000 eV": 5.7}, "its_peak": {"eV": 68, "Å²": 22.3}, "BEB_rate_coefficient_for_Maxwellian_electrons_m³_per_s": {"kT = 2 eV": 1.2e-15, "kT = 3 eV": 7.1e-15, "kT = 5 eV": 3.8e-14, "kT = 10 eV": 1.7e-13}, "agreement": "Its first level, at 7.72 eV, is 2% above ωB97M-V's vertical ionisation energy. Its peak is 11% above that on Hartree–Fock's levels, and its rate at kT = 3 eV is 16% above theirs."}, "in_ωB97M-V": {"dipole_moment_D": 0.2, "mean_polarisability_Å³": 17.5}, "atoms_in_ωB97X-D3(BJ)_Å": "Sn 0.000 0.000 0.000; C 0.644 -2.887 -0.575; N 1.188 -1.647 -0.057; C 2.601 -1.741 0.244; H 1.199 -3.240 -1.467; H -0.412 -2.757 -0.868; H 0.678 -3.701 0.176; H 2.809 -2.409 1.105; H 3.020 -0.751 0.472; H 3.160 -2.147 -0.623; C 0.806 2.517 1.447; N 1.015 1.084 1.387; C 1.863 0.600 2.455; H 0.400 2.833 2.429; H 1.745 3.082 1.284; H 0.091 2.841 0.671; H 1.498 0.956 3.438; H 1.868 -0.499 2.483; H 2.913 0.945 2.355", "notes_on_the_results": {"doubts": ["In the reference determinant of B2GP-PLYP-D3(BJ), Sn(NMe2)2⁺ at the neutral's structure is a mixture of spins (⟨S²⟩ is 0.99, against 0.75 for a pure doublet), which makes B2GP-PLYP-D3(BJ) less sure."]}, "run_times": ["ωB97X-D3(BJ) relaxations of a neutral species, with its vibrations, and its single points in four functionals and with spin–orbit coupling, and its ions at that structure, its Hartree–Fock orbitals and its dipole in small fields, in PySCF (19 atoms): 769 s on 8 vCPUs (Intel Xeon).", "ωB97X-D3(BJ) single points of a neutral and its cation, with the neutral's Hartree–Fock orbitals and G0W0 levels, in PySCF (19 atoms): 107 s on 8 vCPUs (Intel Xeon)."]}